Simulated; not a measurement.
{"formula": "CsCuMgS2", "space_group": "Cmme", "property": "refractive index and optical absorption", "method": {"name": "r²SCAN+rVV10 by independent particles, moved to HSE06's gap, without excitons, local fields, phonons or spin–orbit coupling", "program": "dft", "known_error": "In our tests on 54 crystals with direct gaps over 1.2 eV, it missed the refractive index measured below the gap by 3% on average, while Abbe numbers were about a quarter too high, and absorption near the edge was often only half the measured."}, "notes": ["The onsets share the error of HSE06's gap. In our tests on 80 compounds of Cu or Ag, HSE06 missed the measured gap by 0.35 eV on average, and was usually too narrow.", "Coordinates of k are in the reciprocal axes of the conventional cell.", "The remaining notes are on the crystal's structure and ground state.", "r²SCAN+rVV10 puts Cu's and Ag's filled d levels too high, so such a compound's gap is typically 0.6 to 1.1 eV too narrow, and can close."], "values": {"refractive_index_at_long_wavelengths": 2.05, "electronic_permittivity": 4.19, "refractive_index_at_589_nm": 2.12, "refractive_index_at_589_nm_by_polarisation": {"along a": 2.12, "along b": 2.09, "along c": 2.15}, "birefringence_at_long_wavelengths": 0.047, "birefringence_at_589_nm": 0.056, "abbe_number": 19, "onset_of_direct_absorption_at_1_per_μm_eV": 3.56, "onset_above_band_gap_eV": 0.28, "onset_of_direct_absorption_at_10_per_μm_eV": 4.38, "direct_absorption_at_589_nm_per_μm": 0, "efficiency_of_an_ideal_solar_cell_0.5_μm_thick_by_direct_absorption_percent": 1.3}, "structure": {"cell": {"a": 6.215, "b": 14.093, "c": 5.776}, "sites": [["Cs", "4g", 0, 0.25, 0.2309], ["Cu", "4c", 0, 0, 0], ["Mg", "4b", 0.25, 0, 0.5], ["S", "8m", 0, 0.1008, 0.7215]], "relaxed_in": "r²SCAN+rVV10", "starting_structure": "a calculated one, made by putting other elements into a structure from the Materials Project or the Crystallography Open Database and relaxing it with the learned potential PET-OMat"}, "ground_state": {"method": "r²SCAN+rVV10", "program": "dft", "energy_above_hull_meV_per_atom": 3, "magnetic_order": "none"}, "notes_on_the_results": {"notes": ["Every transition is moved up by 0.96 eV, which makes the least direct gap 3.28 eV, as in HSE06. That is also its band gap.", "The transition across r²SCAN+rVV10's least direct gap, at the zone-boundary point k = (0, 1, 0), is weak: its Kane energy 2|p|²/m is 0.55 eV, as a mean over polarisations (0.00 along a, 0.00 along b and 1.6 along c). The first transition at that point whose mean Kane energy is 1 eV or more lies 0.74 eV higher.", "Some polarisation reaches 1 per μm at 3.33 eV, and at 3.69 eV all of them do, a spread of 0.37 eV. By axis, it is first reached at 3.66 eV along a, 3.69 eV along b and 3.33 eV along c.", "Up to 10 eV, the mean ε₂, smoothed by 0.1 eV, has peaks of 4.7 at 5.2 eV, 6.4 at 7.2 eV and 5.2 at 8.7 eV."]}, "run_times": {"this_property": ["HSE06 single point with band energies (10 atoms, 36 k-points, bands at 2 k-points): 19 s on 16 vCPUs (Intel Xeon).", "r²SCAN+rVV10 single point with independent-particle optics (10 atoms, 64 k-points, 32-point k-mesh for the optics, 97 bands, k·p interpolation between the k-points): 87 s on 4 vCPUs (Intel Xeon).", "r²SCAN+rVV10 single point with independent-particle optics (10 atoms, 64 k-points, 1 k-point for the optics, 18 empty bands): 42 s on 4 vCPUs (Intel Xeon).", "Together these used 14 vCPU-minutes."]}}